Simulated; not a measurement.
{"property": "capture of carriers at a defect's level", "host": "wurtzite AlN", "formula": "AlN", "space_group": "P6_3mc", "defect": "Be on a site of Al next to a vacancy of Al", "symbol": "Be_Al–v_Al", "level": "(+1/0)", "method": "Every value is calculated by DFT, and not measured, in our plane-wave PAW DFT code. Each is under its method's name: the screened hybrid HSE06; DD-r²SCAN, which is r²SCAN with a share of 1/ε∞ = 0.236 of unscreened exact exchange; the middle-range hybrid HISS; or plain r²SCAN, whose gap is too narrow. The cell has 160 sites, on r²SCAN's lattice, with one mean-value k-point and smooth cutoffs centred on 480 eV (HSE06 and HISS) and 510 eV (DD-r²SCAN and r²SCAN). Each charge's start came from a search of many sites, shapes and spins in r²SCAN and HSE06, on an earlier build. HSE06 relaxed those starts. To find two states that a downhill path joins, one charge's structure is then given the other charge and relaxed. Each method relaxed both states at those spins, and followed each along the line through the minima, with closed shells kept unpolarised. Lower electronic states were searched for at both minima's structures, and not at the other points. The points take a looser SCF tolerance than the default, which moved a test's energy by under 0.2 meV. Where the carrier leaves its orbital on the defect, the difference of the two curves is extended as a straight line. Levels have Kumagai and Oba's correction (Phys. Rev. B 89, 195205), and count from that method's own band edges. The ions beyond the cell are added, as a second vibration that a point charge displaces, to the relaxation energies, Huang–Rhys factors, light, barriers and cross-sections. Cross-sections follow Alkauskas, Yan and Van de Walle (Phys. Rev. B 90, 075202), on each method's anharmonic curves. All take HSE06's electron–phonon coupling with the bands within 26 meV of the edge, uncorrected for the cell's charge, and a point charge's Sommerfeld factor at HSE06's harmonic mean mass. That analysis is by our own code. There is no spin–orbit coupling, dispersion term, vibrational entropy or narrowing of the gap by vibrations.", "lab_check": {"result": "This kind missed most of the marks that were set before it was compared with measurements. Only its levels passed. The figures are HSE06's, mostly for Si, Ge and GaN, and no gate oxide or silicon nitride was checked.", "levels": "Passed in HSE06 and DD-r²SCAN, and missed in the other two. 55 of 57 were found, and missed by 0.13 eV on average (10% of the gap), and by up to 0.67. DD-r²SCAN's missed by 0.13, HISS's by 0.18 and r²SCAN's by 0.28. Differences within a host missed by 0.14 eV, which is 90% of their mean size, though those over 0.2 eV had the right sign in 93% of pairs. The only three in oxides (Ga₂O₃ and ZnO) were all about 0.4 eV too shallow (34 to 71% of their depth). HSE06's gaps of GaN and AlN are 8% too narrow, and the other hybrids' 5 to 16% too wide. Oxides' gaps may be further off.", "relaxation_energies": "Missed. 20 were too large by 0.17 eV on average (53% of the measured mean), as an offset and not a factor, and the other hybrids' were larger still. In GaN about 0.07 eV of that comes from how the measured ones are defined. Changes within a host were good to 28%, and those over 0.1 eV had the right sign in 96% of pairs. Ten phonon energies were 37% too low, largely as they leave out the ions beyond the cell.", "light": "Missed. All 16 energies were too low, by 0.45 eV on average (17%; DD-r²SCAN's missed by 12% and HISS's by 11%) and by up to 1.3 in ZnO, though changes over 0.2 eV within a host all had the right sign. Ten widths in GaN were within 11% on average, but their order was unreliable.", "cross_sections": "Missed badly. 30 of 44 got a value. The 16 that release under three times their relaxation energy were off by a median factor of 10, and by up to 10⁵. The other 14 were off by a median factor of about 6,000, and by up to 10¹⁰ or more, nearly all too low, as were all 7 at attractive centres.", "barriers": "Missed. The cross-sections' own had a value for only 11, which missed by 0.02 eV on average, or as much as their size. Of the 16 classical barriers on the curves, 8 were under 0.1 eV, and the rest were 0.12 to 2.3 eV. So a high barrier or a small cross-section here doesn't show that the real capture is slow."}, "known_error": "A random sample, of 69 levels of 25 defects, was repeated in HSE06 in a cell about twice as large, at one k-point. In gaps over 2 eV the levels moved by 0.3% of the gap on average, the relaxation energies by 1.5% of their mean and the barriers by 5% of theirs. In narrower gaps those were 1.3%, 7% and 27%, the last mostly in a few cases. Cross-sections typically moved under twofold, but at worst by over 10⁵ (in Ge). By the later, fuller set of those repeats, about one in nine distances between the minima, and one in seven Huang–Rhys factors, moved by 10% or more. Searching 26 crossings in all coordinates changed their barriers by about 20% of their mean, and lowered 5 by over 0.1 eV. In a small cell, VASP's HSE06 repeated 172 sums of the two relaxation energies to 0.3% of their mean in the wider gaps, and to 0.5% in the narrower. In one more it ended in another electronic state, and was 55% higher. A barrier that rests on an extended curve is rough. Searching 61 defects again, with three times the random moves, found a lower state at 7 of their 183 stable charges (4%).", "definitions": "Q is the mass-weighted distance along the straight line from the higher charge's minimum (x = 0) to the lower's (x = 1). A charge's relaxation energy is its energy at the other's structure above its own minimum. Its phonon energy is from the cell's curvature along Q about that minimum, and its Huang–Rhys factor counts the phonons in its relaxation. A barrier on the curves is the least classical energy at which the two states meet, with the carrier at its band's edge. Tunnelling or a crossing off the line can make a real activation energy far lower, and a repulsive centre's field adds to it. Marcus's is (released − λ)²/4λ, for the mean relaxation energy λ, where the two are within twofold. A capture is inverted if it releases more than the final charge's relaxation energy. Light's energies are vertical ones, between the level and that band's edge. They're given where they lie in the gap and both charges keep the carrier on the defect, and don't show that it glows. A width is at half height, for a Gaussian. It takes one vibration along the line for all those in the cell, and so is narrower than they would give wherever soft and stiff ones both take part. A cross-section is for direct capture by many phonons alone, into one final structure, and is the coefficient over √(3kT/m), with the density-of-states mass. It leaves out capture through excited or hydrogen-like states, other vibrations, Auger capture and light, so a real one can be far larger. The carrier is taken to be in its band, though many oxides trap holes by themselves. A host's atom between the sites, with an empty site beside it, has sometimes just swung aside by about 1 Å, with its bonds whole. A small v is a vacancy.", "notes_with_values_in_HSE06_unless_they_name_another_method": ["Some of these results are doubtful; see the notes after them."], "band_gap_eV": {"HSE06": 5.59, "DD-r²SCAN": 6.65, "HISS": 6.62, "r²SCAN": 4.91}, "level_above_valence_band_eV": {"HSE06": 1.55, "DD-r²SCAN": 2.12, "HISS": 2.06, "r²SCAN": 1.08}, "distance_between_the_minima_u½Å": {"HSE06": 1.24, "DD-r²SCAN": 1.25, "HISS": 1.27, "r²SCAN": 0.98}, "longest_move_of_an_atom_Å": {"HSE06": 0.11, "DD-r²SCAN": 0.12, "HISS": 0.13, "r²SCAN": 0.09}, "part_of_each_relaxation_energy_from_ions_beyond_the_cell_eV": 0.2, "states": [{"charge": 1, "net_spin_μB": 1, "structure_in_HSE06": "One N lies between the sites, with 1 N at 1.25 Å and 2 Al at 2.02 to 2.03 Å. One N lies between the sites, with 1 N at 1.25 Å and 2 Al at 2.02 to 2.03 Å. One Be lies 0.48 Å from a 4-fold site of Al, with 3 N at 1.69 to 1.70 Å. A 4-fold site of Al is empty, 1.64 Å from the N, 1.67 Å from the N and 3.50 Å from the Be. A 4-fold site of N is empty, 2.20 Å from the N, 1.00 Å from the N and 5.22 Å from the Be. A 4-fold site of N is empty, 1.07 Å from the N, 2.26 Å from the N and 2.37 Å from the Be.", "relaxation_energy_eV": {"HSE06": 0.66, "DD-r²SCAN": 0.8, "HISS": 0.89, "r²SCAN": 0.54}, "phonon_energy_meV": {"HSE06": 54, "DD-r²SCAN": 58, "HISS": 60, "r²SCAN": 54}, "Huang_Rhys_factor": {"HSE06": 10.0, "DD-r²SCAN": 12.0, "HISS": 13.0, "r²SCAN": 8.0}}, {"charge": 0, "net_spin_μB": 0, "structure_in_HSE06": "One N lies between the sites, with 1 N at 1.25 Å and 2 Al at 2.01 to 2.02 Å. One N lies between the sites, with 1 N at 1.25 Å and 2 Al at 2.02 Å. One Be lies 0.48 Å from a 4-fold site of Al, with 3 N at 1.69 to 1.71 Å. A 4-fold site of Al is empty, 1.64 Å from the N, 1.67 Å from the N and 3.49 Å from the Be. A 4-fold site of N is empty, 2.19 Å from the N, 1.00 Å from the N and 5.22 Å from the Be. A 4-fold site of N is empty, 1.07 Å from the N, 2.26 Å from the N and 2.37 Å from the Be.", "relaxation_energy_eV": {"HSE06": 0.82, "DD-r²SCAN": 0.89, "HISS": 0.93, "r²SCAN": 0.61}, "phonon_energy_meV": {"HSE06": 60, "DD-r²SCAN": 62, "HISS": 64, "r²SCAN": 61}, "Huang_Rhys_factor": {"HSE06": 12.0, "DD-r²SCAN": 13.0, "HISS": 13.0, "r²SCAN": 8.5}}], "electron_capture": {"reaction": "Be_Al–v_Al(+1) + e⁻ → Be_Al–v_Al(0)", "centre": "attractive", "energy_released_eV": {"HSE06": 4.05, "DD-r²SCAN": 4.53, "HISS": 4.56, "r²SCAN": 3.82}, "barrier_rests_on_an_extended_curve_in": "HSE06 and r²SCAN", "barrier_on_the_curves_eV": {"HSE06": "over 2.5", "DD-r²SCAN": "over 2.5", "HISS": "over 2.5", "r²SCAN": "over 2.5"}, "Marcus's_barrier_eV": {"HSE06": "over 2.5", "DD-r²SCAN": "over 2.5", "HISS": "over 2.5", "r²SCAN": "over 2.5"}, "emitted_light_eV": {"HSE06": 3.22, "DD-r²SCAN": 3.64, "HISS": 3.62, "r²SCAN": 3.21}, "its_width_at_0_K_eV": {"HSE06": 0.58, "DD-r²SCAN": 0.6, "HISS": 0.61, "r²SCAN": 0.51}, "absorbed_light_that_frees_the_carrier_eV": {"HSE06": 4.71, "DD-r²SCAN": 5.33, "HISS": 5.45, "r²SCAN": 4.36}, "doubts_on_the_cross_section": "In HSE06 the capture releases over three times its relaxation energy, where one vibration gives far too little, and other routes usually take over. An attractive centre often captures much faster through its hydrogen-like states.", "direct_multiphonon_cross_section_at_300_K_cm²": {"HSE06": "under 1e-24", "DD-r²SCAN": "under 1e-24", "HISS": "under 1e-24", "r²SCAN": "under 1e-24"}, "in_HSE06": {"coupling_eV_per_u½Å": 0.0058, "coupling_taken_at": "Be_Al–v_Al(0)", "Sommerfeld_factor_at_300_K": 11.0}}, "hole_capture": {"reaction": "Be_Al–v_Al(0) + h⁺ → Be_Al–v_Al(+1)", "centre": "neutral", "energy_released_eV": {"HSE06": 1.55, "DD-r²SCAN": 2.12, "HISS": 2.06, "r²SCAN": 1.08}, "barrier_rests_on_an_extended_curve_in": "DD-r²SCAN and HISS", "barrier_on_the_curves_eV": {"HSE06": 0.62, "DD-r²SCAN": 0.81, "HISS": 0.46, "r²SCAN": 0.17}, "Marcus's_barrier_eV": {"HSE06": 0.22, "DD-r²SCAN": 0.48, "HISS": 0.36, "r²SCAN": 0.11}, "emitted_light_eV": {"HSE06": 0.88, "DD-r²SCAN": 1.32, "HISS": 1.17, "r²SCAN": 0.54}, "its_width_at_0_K_eV": {"HSE06": 0.45, "DD-r²SCAN": 0.5, "HISS": 0.57}, "absorbed_light_that_frees_the_carrier_eV": {"HSE06": 2.37, "DD-r²SCAN": 3.0, "HISS": 3.0, "r²SCAN": 1.69}, "doubts_on_the_cross_section": "With the coupling at Be_Al–v_Al(0) instead, HSE06 gives 1.3e-19 cm².", "direct_multiphonon_cross_section_at_300_K_cm²": {"HSE06": 1.7e-18, "DD-r²SCAN": 3.6e-20, "HISS": 1.1e-18, "r²SCAN": 8.3e-17}, "its_range_among_the_hybrids_in_decades": 1.7, "in_HSE06": {"coupling_eV_per_u½Å": 0.018, "coupling_taken_at": "Be_Al–v_Al(+1)", "Sommerfeld_factor_at_300_K": 1.0, "coefficient_at_300_K_cm³_per_s": 1.5e-11, "cross_section_cm²": {"150 K": 1.9e-18, "450 K": 2e-18}, "its_activation_energy_near_300_K_eV": 0.0}}, "agreement_between_methods": {"the_level_lies": {"in the gap's lower half": "HSE06, DD-r²SCAN, HISS and r²SCAN"}, "the_lower_barrier_on_the_curves_is": {"the hole's": "HSE06, DD-r²SCAN, HISS and r²SCAN"}, "the_electron's_capture_is": {"inverted": "HSE06, DD-r²SCAN, HISS and r²SCAN"}, "the_hole's_capture_is": {"inverted": "HSE06, DD-r²SCAN, HISS and r²SCAN"}, "range_of_λ_among_the_hybrids_as_percent_of_its_mean": 20}, "atoms_in_HSE06": {"orbital_that_takes_the_carrier": "By Löwdin's projections at x = 0.5 and one k-point, which can make like atoms differ, it has 65% on N7 (mostly p) and 12% on N6 (mostly p), and 6% on the half of the atoms that is furthest from the defect.", "bonds_and_near_distances_that_change_most_Å_from_+1_to_0": ["Al8–N7 1.898 → 1.804", "Al7–N7 1.873 → 1.794", "N6–N2 3.249 → 3.327", "N2–N7 3.340 → 3.264", "N1–N7 3.331 → 3.255", "Al6–N7 1.882 → 1.807", "Al8–N8 1.862 → 1.906", "N9–Al6 1.916 → 1.955", "N4–Al6 1.877 → 1.913"], "shortest_distances_between_a_vacancy's_neighbours_Å": ["N–N 1.25 → 1.25 (3.11 in the perfect crystal)", "N–N 3.24 → 3.32 (3.07 in the perfect crystal)", "N–N 3.25 → 3.33 (3.07 in the perfect crystal)", "N–N 3.33 → 3.26 (3.11 in the perfect crystal)", "N–N 3.34 → 3.26 (3.11 in the perfect crystal)", "N–N 3.39 → 3.42 (3.07 in the perfect crystal)"], "columns": "atom | place at x = 0, in Å from the defect's middle | move to x = 1, in Å | moments at x = 0 and 1, in μB | Bader charges likewise", "nearest_atoms": ["Be1 | -0.67 -2.98 0.65 | 0.01 0.00 -0.01 | 0.00 0.00 | 1.71 1.71", "N1 | -0.51 0.27 -0.43 | 0.00 0.01 0.00 | 0.00 0.00 | -0.86 -0.85", "N2 | 0.12 1.35 -0.43 | 0.00 0.01 0.00 | 0.00 0.00 | -0.91 -0.91", "N3 | -0.68 -2.56 2.28 | 0.00 0.00 0.00 | 0.00 0.00 | -2.49 -2.49", "N4 | 0.80 -3.43 -0.08 | 0.01 0.00 0.00 | 0.00 0.00 | -2.49 -2.49", "N5 | -2.15 -3.41 -0.08 | 0.00 0.00 0.00 | 0.00 0.00 | -2.49 -2.49", "Al1 | -0.60 -0.69 -2.20 | 0.02 0.00 0.01 | 0.00 0.00 | 2.47 2.47", "Al2 | 0.85 1.86 -2.24 | 0.01 -0.01 0.01 | 0.00 0.00 | 2.47 2.47", "Al3 | -2.31 0.31 0.51 | 0.00 0.00 0.00 | 0.00 0.00 | 2.47 2.47", "Al4 | -0.87 2.85 0.51 | 0.00 0.00 0.00 | 0.00 0.00 | 2.46 2.46", "N6 | 0.89 0.15 2.50 | -0.03 0.01 0.10 | 0.06 0.00 | -2.37 -2.42", "N7 | 2.62 -0.86 -0.23 | -0.07 0.05 0.03 | 0.71 0.00 | -1.77 -2.41", "Al5 | 2.72 3.01 0.60 | 0.00 -0.03 -0.01 | 0.00 0.00 | 2.43 2.43", "N8 | 0.95 0.11 -2.78 | 0.01 -0.01 -0.01 | 0.01 0.00 | -2.48 -2.48", "Al6 | 2.36 -2.57 0.50 | 0.01 0.09 -0.04 | 0.03 0.00 | 2.48 2.48", "Al7 | 4.01 0.16 0.50 | -0.07 -0.06 -0.04 | 0.03 0.00 | 2.49 2.48", "Al8 | 2.46 -0.76 -2.12 | 0.01 -0.01 0.11 | 0.03 0.00 | 2.49 2.48", "N9 | 3.96 -3.43 -0.12 | 0.01 -0.03 0.01 | 0.03 0.00 | -2.46 -2.48"]}, "curves_in_HSE06": {"columns": "x | Q in u½Å | the cell's energy in eV above its own minimum, of Be_Al–v_Al(+1) | of Be_Al–v_Al(0). Brackets mark a point that the curve leaves out, as one charge's electrons are changing their state there or before it, and a dash one that wasn't obtained.", "points": ["-2.21 | -2.73 | 2.588 | (5.383)", "-1.60 | -1.98 | 1.392 | 3.754", "-1.04 | -1.29 | 0.597 | 2.440", "-0.51 | -0.64 | 0.145 | 1.393", "0.00 | 0.00 | 0.000 | 0.624", "0.25 | 0.31 | 0.034 | 0.355", "0.50 | 0.62 | 0.131 | 0.160", "0.75 | 0.93 | 0.280 | 0.040", "1.00 | 1.24 | 0.464 | 0.000", "1.47 | 1.82 | 0.877 | 0.145", "1.95 | 2.41 | (1.478) | 0.607", "2.43 | 3.01 | – | 1.407", "2.93 | 3.62 | – | 2.607"]}, "repeats": {"HSE06_in_72_sites_at_one_k_point": {"level_above_valence_band_eV": 1.5, "distance_u½Å": 1.28, "relaxation_energies_eV": [0.77, 0.85], "barriers_eV": {"electron": "over 2.5"}, "sum_of_that_cell's_own_two_relaxation_energies_at_those_structures_eV": {"HSE06 in our DFT code": 1.1, "HSE06 in VASP 6.6.1, at 600 eV": 1.095, "the RPA on HSE06's orbitals, in our DFT code, for which one k-point is rough, above all in a narrow gap": 1.025}}, "HSE06_in_320_sites_at_one_k_point": {"level_above_valence_band_eV": 1.6, "distance_u½Å": 1.26, "relaxation_energies_eV": [0.66, 0.82], "barriers_eV": {"electron": "over 2.5", "hole": 0.78}, "cross_sections_at_300_K_cm²": {"electron": "under 1e-24", "hole": 3.3e-19}}}, "host_crystal": {"primitive_cell_Å": ["3.1071 0.0000 0.0000", "-1.5536 2.6908 0.0000", "0.0000 0.0000 4.9789"], "supercell_matrix": [[-4, 0, 0], [1, -2, 2], [2, 5, 0]], "nearest_image_Å": 12.4, "means_over_directions_in_r²SCAN": {"optical_permittivity": 4.24, "static_permittivity": 8.23, "mean_longitudinal_optical_phonon_meV": 113}, "masses_of_one_band_and_valley_in_HSE06": {"electron": {"density_of_states": 0.3, "harmonic_mean": 0.3}, "hole": {"density_of_states": 1.6, "harmonic_mean": 0.64}}}, "notes_on_the_results": {"notes_with_values_in_HSE06_unless_they_name_another_method": ["The search for starts, in HSE06 or r²SCAN, met a state well under its own lowest Be_Al–v_Al(+1), at this charge or another, in which the host had rearranged further or another defect had formed. That state wasn't taken as a start.", "This Be_Al–v_Al(0) lies 0.07 eV above the lowest that was found at that charge, and so is metastable. The level between the two charges' lowest states is at 1.48 eV from the valence band's edge.", "In HSE06 the carrier moves to other atoms on the way to the valence band, and the curves follow it. Its first orbital might give a lower barrier."]}, "run_times": ["HSE06 relaxation and search for lower electronic states in our DFT code, 4 runs (159 atoms): 18 to 27 s each on one H200.", "HSE06 in our DFT code: both charges' relaxations, the points of both curves, and the searches for lower electronic states, 3 runs (71 to 319 atoms): 70 to 286 s each on one H200.", "HSE06 relaxation of the perfect supercell, and band edges in the primitive cell, in our DFT code, 3 runs (72 to 320 atoms): 11 to 24 s each on one H200.", "HSE06 electron–phonon couplings with the band edges in our DFT code, 2 runs (159 to 319 atoms): 100 to 254 s each on one H200.", "DD-r²SCAN in our DFT code: both charges' relaxations, the points of both curves, and the searches for lower electronic states (159 atoms): 142 s on one H200.", "DD-r²SCAN relaxation of the perfect supercell, and band edges in the primitive cell, in our DFT code (160 atoms): 17 s on one H200.", "HISS in our DFT code: both charges' relaxations, the points of both curves, and the searches for lower electronic states (159 atoms): 164 s on one H200.", "HISS relaxation of the perfect supercell, and band edges in the primitive cell, in our DFT code (160 atoms): 34 s on one H200.", "r²SCAN in our DFT code: both charges' relaxations, the points of both curves, and the searches for lower electronic states (159 atoms): 501 s on 32 vCPUs (AMD EPYC).", "r²SCAN relaxation of the perfect supercell, and band edges in the primitive cell, in our DFT code (160 atoms): 12 s on one H200.", "two points in the RPA on HSE06's orbitals in our DFT code, in the small cell, 2 runs (71 atoms): 75 to 126 s each on one H200."]}